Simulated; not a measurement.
{"formula": "BiCoRhO6", "space_group": "P312", "property": "optical response and colour of a metal", "method": {"name": "r²SCAN+U (U = 2.3 eV on Co)", "program": "dft", "known_error": "In our tests on 21 metals, its reflectance near 633 nm missed the measured one by 4 percentage points in the median, but by 19 to 28 in copper, TiN and AuAl₂, and in an earlier test by 38 in VN."}, "notes": ["The spectrum is that of independent particles, without local fields or spin–orbit coupling. The free electrons' damping isn't calculated, but taken as 0.1 eV. The transitions between bands are smeared by 0.1 eV, and their lifetimes, which would smooth peaks and dips, are left out.", "A reflectance is a flat surface's at normal incidence, and the colour is that of its mirror reflection in daylight. They and ε are means over polarisations. The film is free-standing and has that mean ε, and the sunlight is AM1.5G. The sphere is far smaller than the wavelength, and a value for a range is a mean over photon energy. The dip is the lowest clear local minimum from 390 to 750 nm, and its place is only rough.", "These are the figures of the magnetic order that is given, and can change much with that order. The plasma energy and colour can be far off if the moments are false.", "The lowest plasmon is taken as the first energy at which ε₁ rises through zero with an ε₂ under 2, or under 5 if that zero is sharp. The strongest peak of energy loss can lie far higher.", "The remaining notes are on the crystal's structure and ground state.", "The magnetic orders were compared without spin–orbit coupling, which is strong on Rh, and can change which is lowest.", "r²SCAN+U can choose the wrong magnetic order, or give one to a crystal that really has none."], "caution": "The crystal's structure or ground state is in some doubt; see the notes after the results.", "structure": {"cell": {"a": 5.031, "c": 4.634}, "sites": [["Bi", "1a", 0, 0, 0], ["Co", "1d", "1/3", "2/3", 0.5], ["Rh", "1f", "2/3", "1/3", 0.5], ["O", "6l", 0.0086, 0.372, 0.2732]], "relaxed_in": "r²SCAN+U (U = 2.3 eV on Co)", "starting_structure": "a calculated one from the Alexandria database"}, "values": {"unscreened_plasma_energy_of_free_electrons_eV": 2.1, "least_unscreened_plasma_energy_over_polarisations_eV": 1.58, "polarisation_of_plasmon_and_onset": "along c", "lowest_plasmon_eV": 1.76, "interband_onset_eV": null, "width_of_clear_window_above_plasmon_eV": 0.0, "reflectance_percent": {"450 nm": 20, "550 nm": 16, "633 nm": 24, "650 nm": 27}, "permittivity_at_633_nm": {"ε1": 0.5, "ε2": 4.0}, "dip_in_reflectance": {"wavelength_nm": 560, "reflectance_percent": 16}, "interband_ε2": {"0.5 eV": 29, "0.75 eV": 30, "1 eV": 22, "1.25 eV": 10, "1.5 eV": 6.5, "2 eV": 3.5, "3 eV": 4.2, "5 eV": 7.7}, "colour_CIELAB": {"L*": 50, "a*": 7, "b*": -4, "C*": 8}, "sunlight_absorbed_by_an_opaque_piece_percent": 61, "daylight_through_a_10_nm_film_percent": 70, "width_of_hyperbolic_range_eV": 0.0, "absorption_of_a_small_sphere_in_water_um2_per_um3": {"400 to 700 nm": 16, "700 to 1350 nm": 16}, "mean_interband_ε2_from_800_to_2500_nm": 19}, "ground_state": {"method": "r²SCAN+U", "program": "dft", "energy_above_hull_meV_per_atom": 67, "magnetic_order": "ferromagnetic"}, "notes_on_the_results": {"notes": ["The free electrons' plasma energy is 2.10 eV (1.6 across c and 2.9 along c). The plasmon is given for light polarised along c, where the crystal conducts best. With the transitions between bands, the lowest plasmon lies at 1.76 eV, where that polarisation's ε₁ rises through zero and ε₂, with the free electrons' part, is 2.1. With such a loss a zero counts only if its width is under a fifth of its energy, and this one's width is 0.34 eV. By axis, the lowest plasmons are: none under 8 eV (a zero at 0.21 eV is too damped) across c and 1.76 eV along c.", "Up to 8 eV, the mean ε₂ of the transitions between bands has a local peak of 8.7 at 5.5 eV. For light polarised along c, the ε₂ of the transitions between bands is already over 1 at 0.3 eV, the lowest energy that is looked at, so no onset is given. It is over 1 at the plasmon, so no clear window, in which it would stay under 1, opens there.", "At 633 nm, by axis, ε is 0.23 + 4.8i across c and 1.0 + 2.2i along c. Depending on the polarisation, it reflects 29% across c and 13% along c, a contrast of 16 points.", "Between 0.5 and 5 eV, a small sphere of it in water absorbs with its most prominent peak at 1.57 eV, where its cross-section for each volume is 31 μm² per μm³ and ε is −2.8 + 2.6i for the polarisation that absorbs most. By 5 eV that cross-section has risen further, to 38. The sphere's plasmon needs ε₁ near −3.5 and a small ε₂.", "From 7.12 eV to 8 eV, the highest that is looked at, ε₁ is negative for one polarisation and positive for another, and that is the widest of several such stretches. But to count as hyperbolic it has to be larger in size than ε₂ in both, and no such range is 0.05 eV wide. Within that stretch it comes nearest at 7.88 eV, where ε is −0.70 + 4.0i across c and 0.48 + 3.2i along c.", "The remaining notes are on the crystal's structure and ground state.", "The crystal comes out as a metal with its U, which suits insulators: a U favours moments, and an order of charges or orbitals that would open a gap can be missed."]}, "run_times": {"this_property": ["r²SCAN+U single point with independent-particle optics (9 atoms, 1,100 k-points, 44 empty bands, spin-polarised): 9.7 min on 16 vCPUs (AMD EPYC)."]}}